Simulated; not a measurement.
{"formula": "CsY(SeO3)2", "space_group": "Pa-3", "property": "lattice thermal conductivity", "of": {"temperature_K": 600}, "method": {"name": "the phonons' Boltzmann equation with three-phonon, four-phonon and isotope scattering, and wave-like tunnelling between branches, on forces from r²SCAN", "program": "The DFT code, phono3py 4.13 and FourPhonon 1.3, with our own scripts for the force constants", "known_error": "In our tests near 300 K, some in PBEsol, crystals that were too anharmonic for this method or had imaginary modes came out at 0.3 to 4 times the measured value."}, "notes": ["Wavevectors q are in the reciprocal axes of the conventional cell.", "The remaining notes are on the crystal's structure and ground state.", "The gap in r²SCAN is typically 20 to 30% too narrow, by our tests."], "caution": "Some of these results are doubtful; see the notes after them.", "structure": {"cell": {"a": 8.857}, "sites": [["Cs", "4a", 0, 0, 0], ["Y", "4b", 0.5, 0.5, 0.5], ["Se", "8c", 0.2379, 0.2379, 0.2379], ["O", "24d", 0.0821, 0.1796, 0.6614]], "relaxed_in": "r²SCAN", "starting_structure": "a measured one from the Crystallography Open Database"}, "values": {"conductivity_W_per_m_K": null}, "ground_state": {"method": "r²SCAN", "program": "dft", "energy_above_hull_meV_per_atom": 0, "magnetic_order": "none"}, "notes_on_the_results": {"notes": ["The conductivity isn't settled, since at 600 K the calculated widths of its phonons are on average 11.2% of their frequencies, and we trust this perturbation theory only up to 8%. Without four-phonon scattering, whose calculated rates are unsure once they are so high, the mean width would be 5.4%. The fitted force constants give no imaginary phonon.", "The solution itself came to 0.70 W/(m K), as a mean over directions. That and the figures below may be far off, and count as no values. In our tests, crystals that were too anharmonic mostly came out at 0.4 to 0.9 times their measured conductivities, but CuI at 4 times. The force constants were fitted to the forces in 36 randomly displaced supercells, with Born charges found by perturbation theory with r²SCAN.", "The heat capacity is 2.22 MJ/(m³ K). In displacements as large as classical thermal motion's, the cubic forces are 24% of the harmonic ones. The strongest bonds set that figure, which says little of a loosely held atom. Over all the modes, most of which carry little heat, the phonons' widths are on average 11.2% of their frequencies, and would be 5.4% without four-phonon scattering. Four-phonon collisions make 31% of the scattering of those that carry the heat.", "Half of the heat is carried by phonons below 32 cm⁻¹, and nine tenths below 158, in a spectrum that reaches 867 and whose widest gap runs from 443 to 700. Half is carried by free paths of over 7.3 nm, in modes that hold 0.50% of the heat capacity. Half is carried by phonons that are faster than 2.1 km/s, and half by those that live longer than 3.3 ps. These medians follow whichever modes still carry the heat, so more scattering can raise them.", "By frequency, in steps of 25 cm⁻¹ from zero, the shares of the heat are 25, 54, 5, 3, 1, 2, 2, 1, 1 and 2%, with 3% above 250. By branch, counted from the lowest at each wavevector, the first 6 carry 30, 28, 20, 0, 0 and 0%, and the other 114 together 21%.", "These are the 8 modes with the largest shares of the heat on this mesh of 125 wavevectors, each with its number of equivalent wavevectors, its frequency, speed and lifetime, and their joint share: branch 3 at q = (1/5, 0, 0), ×6, 29 cm⁻¹, 3.5 km/s, 4.8 ps, 11.0%; branch 2 at q = (1/5, 0, 0), ×6, 20 cm⁻¹, 2.5 km/s, 7.4 ps, 8.9%; branch 1 at q = (1/5, 0, 0), ×6, 20 cm⁻¹, 2.5 km/s, 7.8 ps, 8.7%; branch 1 at q = (1/5, 1/5, 0), ×12, 24 cm⁻¹, 2.1 km/s, 5.2 ps, 7.2%; branch 3 at q = (1/5, 1/5, 0), ×12, 40 cm⁻¹, 3.0 km/s, 2.5 ps, 6.8%; branch 2 at q = (1/5, 1/5, 0), ×12, 27 cm⁻¹, 2.2 km/s, 4.1 ps, 6.2%; branch 1 at q = (1/5, 1/5, 1/5), ×8, 30 cm⁻¹, 2.0 km/s, 4.9 ps, 3.7%; branch 2 at q = (1/5, 1/5, 1/5), ×8, 30 cm⁻¹, 2.0 km/s, 4.9 ps, 3.7%. The modes nearest Γ also stand for the longer waves that the mesh misses, so their shares, and those of the lowest frequencies, depend on the mesh. The four-phonon rates are sampled at random, so the lifetime and share of a mode that is scattered mostly that way can be far off.", "It would be 21% higher without four-phonon scattering, the same with one isotope of each element, and the same by relaxation times. Tunnelling between modes gives 59% of it, or 0.41 W/(m K), which is left out of the shares of the heat above. Our own correction for the longest sound waves, which phono3py's mesh samples poorly, gives 9% of the conductivity. In grains of 100 nm, whose walls scatter every phonon, it is 0.67 W/(m K), or 96% as much. That includes 0.41 W/(m K) of tunnelling, which was calculated again with the walls' scattering added to the modes' widths. Of the heat in those grains, tunnelling aside, half is carried below 37 cm⁻¹ and nine tenths below 167, and the lowest three branches carry 76%. Tunnelling isn't calculated again for the mean values without four-phonon scattering and with one isotope of each element, but is held at 0.41 W/(m K).", "By the fitted force constants, the lowest optical mode at Γ is 48 cm⁻¹, with 90% of its kinetic energy on Cs; and the lowest mode of the waves that double the cell, at X, is 41 cm⁻¹, moving the atoms mostly across the wavevector, with 60% of its kinetic energy on Cs, 16% on Se, 13% on O and 11% on Y. A mode can be low because its atoms are heavy, so these shares needn't show which atom is held most loosely.", "At 600 K its phonons are strongly damped. Heat then also shifts their frequencies, which is left out, and can change the value by a third or more.", "A separate calculation of its harmonic spectrum, by frozen waves, found no imaginary mode at its own wavevectors."]}, "run_times": {"this_property": ["Drawing of randomly displaced supercells: 3 s on 4 vCPUs (Intel Xeon).", "r²SCAN single point, 38 runs: from 24 s (120 atoms, 2 k-points) to 7.4 min (200 atoms, 2 k-points) on 4 vCPUs, summing to 48 min.", "r²SCAN single point (200 atoms, 4 k-points): 60 s on 16 vCPUs (AMD EPYC).", "r²SCAN single point (200 atoms, 4 k-points): 4 s on one H100 GPU.", "r²SCAN DFPT permittivity and Born charges with their ground state (40 atoms, 3×3×3 k-mesh, further k-points of its own for the field's response): 49 s on 4 vCPUs (AMD EPYC 9R45).", "phono3py and FourPhonon, phonon Boltzmann transport with three-phonon scattering and randomly sampled four-phonon processes, after a fit of force constants to given forces (40 atoms, 125 three-phonon q-points): 2.8 min on 16 vCPUs (AMD EPYC).", "Together these used 4.3 vCPU-hours and 4 s of an H100."]}}